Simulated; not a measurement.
{"formula": "Ba5Ge3", "space_group": "P4/ncc", "property": "electric field gradients and quadrupole couplings", "method": {"name": "r²SCAN", "program": "dft", "known_error": "In our tests on 74 crystals, 83 quadrupole couplings of various elements lay typically 10% from the measured ones, and within 25% four times in five, though small ones can be far off."}, "notes": ["The gradients are for atoms at rest. Vzz is the tensor's principal value of largest size. A coupling is the size of eQVzz/h, for the isotope's tabulated quadrupole moment Q (Stone, IAEA, INDC(NDS)-0833, 2021). A site's number counts its element's sites in the structure's order."], "caution": "Some of these results are doubtful; see the notes after them.", "values": {"sites": {"Ba1": {"Vzz_1e21_V_per_m2": 5.58, "asymmetry": 0.0, "Vzz_axis": "along c (towards a neighbouring Ge)", "isotope": "137Ba", "quadrupole_coupling_size_MHz": 31.9, "highest_NQR_line_MHz": 15.9}, "Ba2": {"Vzz_1e21_V_per_m2": 7.74, "asymmetry": 0.19, "Vzz_axis": "towards a neighbouring Ge", "isotope": "137Ba", "quadrupole_coupling_size_MHz": 44.2, "highest_NQR_line_MHz": 22.2}, "Ge1": {"Vzz_1e21_V_per_m2": -2.79, "asymmetry": 0.0, "isotope": "73Ge", "quadrupole_coupling_size_MHz": 13.2, "highest_NQR_line_MHz": 2.2}, "Ge2": {"Vzz_1e21_V_per_m2": 9.84, "asymmetry": 0.19, "isotope": "73Ge", "quadrupole_coupling_size_MHz": 46.6, "highest_NQR_line_MHz": 7.75}}}, "structure": {"origin_choice": 2, "cell": {"a": 8.597, "c": 16.545}, "sites": [["Ba", "4c", 0.25, 0.25, 0.2126], ["Ba", "16g", 0.0505, 0.5843, 0.1111], ["Ge", "4c", 0.25, 0.25, 0.0068], ["Ge", "8f", 0.1425, 0.8575, 0.25]], "relaxed_in": "r²SCAN", "starting_structure": "a measured one from the Crystallography Open Database"}, "ground_state": {"method": "r²SCAN", "program": "dft", "energy_above_hull_meV_per_atom": 14, "magnetic_order": "none"}, "notes_on_the_results": {"notes": ["At Ge1 and Ge2, a coarser mesh of k-points may change the gradient by up to a quarter, or by 0.04 × 10²¹ V/m² where it is small."]}, "run_times": {"this_property": ["r²SCAN single point with electric field gradients, 2 runs (32 atoms): 30 s (75 k-points) and 43 s (100 k-points) on 16 vCPUs (AMD EPYC)."]}}